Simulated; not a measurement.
{"formula": "YNi3ZnAl", "space_group": "P2/m", "property": "relaxed structure and formation energy", "method": {"name": "r²SCAN", "program": "dft", "known_error": "On alloys and other crystals with few anions or none in our tests, it missed measured formation enthalpies by 0.05 eV per atom and volumes by 1.5% on average. Its competing phases and elements may have used any of our builds. Put on one zero, their energies agreed within 0.13 meV per atom in nine of ten, but about one magnetic run in fifty ended in another state."}, "notes": ["A learned potential took the relaxation's first steps, and DFT finished it. No distortion of lower symmetry was looked for, except any that an order of spins or orbitals brings, so the crystal may be unstable against one.", "The hull is built from a list of measured and predicted phases of these elements, in the same method. Most of those were relaxed by a learned potential and then loosely by DFT, which in a few left the potential's cell as it was.", "In our tests the cohesive energies of 22 transition metals missed by 0.4 eV per atom on average, and a compound carries its elements' errors in proportion.", "The states at the Fermi level are averaged over about 0.1 eV.", "A label such as Ni1 counts that element's sites, in the structure's order.", "Our list of phases has no other structure of this formula, so none was compared."], "values": {"formation_energy_eV_per_atom": -0.486, "energy_above_hull_meV_per_atom": 17, "cohesive_energy_eV_per_atom": 4.34, "band_gap_eV": 0.0, "states_at_fermi_level_per_eV_per_atom": 0.58, "unenhanced_sommerfeld_coefficient_mJ_per_K2_per_mol_of_atoms": 1.36, "density_g_per_cm3": 6.81, "volume_Å3_per_atom": 14.52, "magnetic_order": "none", "dimensions_of_bonding": 3, "is_polar": false, "nearest_neighbours_Å": {"Ni–Al": 2.45, "Ni–Ni": 2.45, "Ni–Zn": 2.51, "Y–Ni": 2.86}, "neighbours": {"Y": "10 Ni at 2.86 to 3.24 Å, 4 Zn at 3.17 Å and 4 Al at 3.22 Å", "Ni1": "4 Ni at 2.45 Å, 2 Al at 2.46 Å, 2 Zn at 2.51 Å and 4 Y at 3.24 Å [icosahedron]", "Ni2": "2 Al at 2.45 Å, 5 Ni (2 at 2.45 and 3 at 2.82 to 3.03 Å), 2 Zn at 2.51 Å and 3 Y (1 at 2.86, 1 at 2.90 and 1 at 2.91 Å)", "Zn": "6 Ni at 2.51 Å, 2 Al at 2.54 Å and 4 Y at 3.17 Å [icosahedron]", "Al": "6 Ni (4 at 2.45 and 2 at 2.46 Å), 2 Zn at 2.54 Å and 4 Y at 3.22 Å [icosahedron]"}, "lowest_mixture_of_other_formulas": [{"formula": "YNi4Al", "space_group": "Cmmm", "share_of_atoms": 0.333, "formation_energy_eV_per_atom": -0.492, "structure_is_by_analogy": true}, {"formula": "YNi3Al2", "space_group": "P6/mmm", "share_of_atoms": 0.333, "formation_energy_eV_per_atom": -0.611, "structure_is_by_analogy": true}, {"formula": "YNi2Zn3", "space_group": "P6/mmm", "share_of_atoms": 0.333, "formation_energy_eV_per_atom": -0.407, "structure_is_by_analogy": true}], "energy_above_that_mixture_meV_per_atom": 17}, "structure": {"cell": {"a": 4.917, "b": 4.013, "c": 5.029, "beta": 118.62}, "sites": [["Y", "1a", 0, 0, 0], ["Ni", "1h", 0.5, 0.5, 0.5], ["Ni", "2m", 0.3265, 0, 0.6571], ["Zn", "1e", 0.5, 0.5, 0], ["Al", "1f", 0, 0.5, 0.5]], "relaxed_in": "r²SCAN", "before_relaxation": {"source": "a calculated one, made by putting other elements into a structure from the Materials Project or the Crystallography Open Database and relaxing it with the learned potential PET-OMat", "space_group": "P2/m", "cell": {"a": 4.946, "b": 4.032, "c": 5.058, "beta": 118.5}, "sites": [["Y", "1a", 0, 0, 0], ["Ni", "1h", 0.5, 0.5, 0.5], ["Ni", "2m", 0.326, 0, 0.6558], ["Zn", "1e", 0.5, 0.5, 0], ["Al", "1f", 0, 0.5, 0.5]]}}, "notes_on_the_results": {"notes": ["The formation energy is relative to hcp Y (ferromagnetic in r²SCAN, unlike the real metal; the moments lower that metal by about 40 meV per Y atom), ferromagnetic fcc Ni, hcp Zn and fcc Al.", "No lower state came from starting with parallel or opposed spins."]}, "run_times": {"relaxation_and_ground_state": ["r²SCAN single point, 14 runs: from 6 s (6 atoms, 96 k-points, spin-polarised) to 53 s (12 atoms, 180 k-points, spin-polarised, light settings) on 4 vCPUs, summing to 5.5 min.", "r²SCAN relaxation (6 atoms, 480 k-points, 5 steps): 15 s on 4 vCPUs (AMD EPYC 9R45).", "r²SCAN single point with band energies (6 atoms, 504 k-points, bands at 684 k-points): 33 s on 4 vCPUs (Intel Xeon Platinum 8259CL).", "Together these used 25 vCPU-minutes."]}}